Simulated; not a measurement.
{"formula": "La2Fe3Si5", "space_group": "Ibam", "property": "orbital make-up of the electronic states", "method": {"name": "r²SCAN, with Löwdin's projections of the states", "program": "our DFT code", "known_error": "In our tests on 61 crystals, our DFT code and VASP agreed within 0.05 eV on a centre and 1 point on a share nine times in ten, but another choice of orbitals often changes a share by 10 to 60% of itself, and typically moves a centre by 0.1 eV, or by 0.3 for an early metal's d and 0.7 for a metal's p."}, "notes": ["Our DFT code projects the states on free atoms' orbitals, made orthogonal by Löwdin's method, and our own script averages over energy, so counts and shares are approximate.", "A shell's centre is the mean energy of the middle 80% of its filled states, over all its element's atoms, and its marks are the means around their 10% and 90% points. Its count includes its share of the bonds, so a formally empty shell has one too.", "Energies are from the Fermi level, and states are counted down to −12 eV, or −17 for La 5d and Si 3p. A shell may have gaps between its marks, so its centre is a mean and needn't be a level. Weight in a distant band can pull a mark far out, and the centre too.", "Densities of states are of both spins, and are converged to about 5%, except beside narrow peaks and in dips. Those at the Fermi level are averaged over about 0.1 eV, so beside a steep edge they take in its tail.", "The rest of the states lies in shells that aren't named, such as most elements' outer s, or in no orbital, as between the atoms. Most metals' empty p shells aren't projected on, so their neighbours' counts and shares take in part of that weight.", "The d shell of La is wide enough to take in part of the neighbours' states, so its weight in the filled states and at the Fermi level can be too high.", "The f shell of La is empty in the free atom, so its count is mixed in from other states, and its weight in the filled states and at the Fermi level depends much on the projection.", "The remaining notes are on the crystal's structure and ground state.", "r²SCAN puts the magnetic metals Cr, Fe and Co too low in energy beside many of their compounds, so one that has been made can seem unstable, most of all where that element is among its competing phases.", "r²SCAN can give a metal moments that are too large, or that the real one lacks, and can choose the wrong order."], "caution": "The crystal's structure or ground state is in some doubt; see the notes after the results.", "structure": {"cell": {"a": 9.79, "b": 12.137, "c": 5.628}, "sites": [["La", "8j", 0.2338, 0.3682, 0], ["Fe", "4a", 0, 0, 0.25], ["Fe", "8j", 0.0939, 0.6392, 0], ["Si", "4b", 0.5, 0, 0.25], ["Si", "8g", 0, 0.2203, 0.25], ["Si", "8j", 0.1566, 0.1036, 0]], "relaxed_in": "r²SCAN", "starting_structure": "a guess, made by putting other elements into a known structure and scaling its cell"}, "values": {"filled_shells": {"La 5d": {"electrons_per_atom": 2.5, "centre_eV": -2.99, "lower_mark_eV": -8.2, "upper_mark_eV": -0.5}, "La 4f": {"electrons_per_atom": 0.2, "centre_eV": -1.92, "lower_mark_eV": -5.5, "upper_mark_eV": -0.3}, "Fe 3d": {"electrons_per_atom": 6.9, "centre_eV": -2.3, "lower_mark_eV": -4.1, "upper_mark_eV": -0.6}, "Si 3p": {"electrons_per_atom": 2.9, "centre_eV": -3.62, "lower_mark_eV": -8.8, "upper_mark_eV": -1.2}}, "states_at_the_fermi_level_per_eV_per_atom": 0.39, "mean_states_per_eV_per_atom_in_ranges_from_the_fermi_level": {"−1.5 to 0 eV": 0.7, "−0.3 to 0 eV": 0.43, "0 to 0.3 eV": 0.45, "0 to 1.5 eV": 0.53}, "shares_at_the_fermi_level_percent": {"Fe 3d": 51, "La 5d": 18, "Si 3p": 18, "La 4f": 3, "the rest": 10}, "states_at_the_fermi_level_per_eV_per_atom_of_its_element": {"La 5d": 0.36, "La 4f": 0.064, "Fe 3d": 0.66, "Si 3p": 0.14}}, "ground_state": {"method": "r²SCAN", "program": "our DFT code", "energy_above_hull_meV_per_atom": 51, "magnetic_order": "antiferromagnetic"}, "notes_on_the_results": {"notes": ["Within 1.5 eV of the Fermi level the density of states, per eV and atom and averaged over about 0.1 eV, is highest (0.90) at −1.05 eV. Within 1.5 eV of the Fermi level it is lowest (0.39) at the Fermi level.", "The remaining notes are on the crystal's structure and ground state.", "In its magnetic order, a distortion strains the crystal by up to 0.2% and shifts atoms by up to 0.03 Å, which is averaged out in the structure that is given."]}, "run_times": {"this_property": ["Our DFT code, r²SCAN single point with density of states (40 atoms, 147 k-points, 845-point k-mesh for the density of states, spin-polarised): 30 min on 16 vCPUs (Intel Xeon)."]}}